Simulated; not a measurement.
{"formula": "C10H7NS", "space_group": "P-1", "property": "electric field gradients and quadrupole couplings", "method": {"name": "r²SCAN+rVV10", "program": "dft", "known_error": "In our tests on 74 crystals, 83 quadrupole couplings of various elements lay typically 10% from the measured ones, and within 25% four times in five, though small ones can be far off."}, "notes": ["The gradients are for atoms at rest. Vzz is the tensor's principal value of largest size. A coupling is the size of eQVzz/h, for the isotope's tabulated quadrupole moment Q (Stone, IAEA, INDC(NDS)-0833, 2021). A site's number counts its element's sites in the structure's order.", "Our tests had no ²H, and no ¹⁴N in a molecule. Where water or a CH₃, NH₃ or NH₄ group turns, a measured coupling is an average, and can be far smaller.", "The remaining notes are on the crystal's structure and ground state.", "In a crystal of molecules, the gap in r²SCAN+rVV10 was typically 35 to 45% narrower than by G₀W₀ in our tests."], "caution": "Some of these results are doubtful; see the notes after them.", "values": {"sites": {"C1": {"Vzz_1e21_V_per_m2": 2.49, "asymmetry": 0.28}, "C2": {"Vzz_1e21_V_per_m2": 1.15, "asymmetry": 0.82}, "C3": {"Vzz_1e21_V_per_m2": -2.43, "asymmetry": 0.09}, "C4": {"Vzz_1e21_V_per_m2": 2.03, "asymmetry": 0.6}, "C5": {"Vzz_1e21_V_per_m2": -3.64, "asymmetry": 0.03}, "C6": {"Vzz_1e21_V_per_m2": -2.65, "asymmetry": 0.49}, "C7": {"Vzz_1e21_V_per_m2": 2.78, "asymmetry": 0.05}, "C8": {"Vzz_1e21_V_per_m2": 1.42, "asymmetry": 0.25}, "C9": {"Vzz_1e21_V_per_m2": 2.57, "asymmetry": 0.27}, "C10": {"Vzz_1e21_V_per_m2": 2.98, "asymmetry": 0.03}, "H1": {"Vzz_1e21_V_per_m2": 2.88, "asymmetry": 0.07, "isotope": "2H", "quadrupole_coupling_size_MHz": 0.199, "highest_NQR_line_MHz": 0.153}, "H2": {"Vzz_1e21_V_per_m2": 2.85, "asymmetry": 0.07, "isotope": "2H", "quadrupole_coupling_size_MHz": 0.197, "highest_NQR_line_MHz": 0.151}, "H3": {"Vzz_1e21_V_per_m2": 2.72, "asymmetry": 0.06, "isotope": "2H", "quadrupole_coupling_size_MHz": 0.188, "highest_NQR_line_MHz": 0.144}, "H4": {"Vzz_1e21_V_per_m2": 2.72, "asymmetry": 0.04, "isotope": "2H", "quadrupole_coupling_size_MHz": 0.188, "highest_NQR_line_MHz": 0.143}, "H5": {"Vzz_1e21_V_per_m2": 2.88, "asymmetry": 0.06, "isotope": "2H", "quadrupole_coupling_size_MHz": 0.199, "highest_NQR_line_MHz": 0.152}, "H6": {"Vzz_1e21_V_per_m2": 2.68, "asymmetry": 0.04, "isotope": "2H", "quadrupole_coupling_size_MHz": 0.185, "highest_NQR_line_MHz": 0.141}, "H7": {"Vzz_1e21_V_per_m2": 2.88, "asymmetry": 0.06, "isotope": "2H", "quadrupole_coupling_size_MHz": 0.199, "highest_NQR_line_MHz": 0.152}, "N": {"Vzz_1e21_V_per_m2": -7.77, "asymmetry": 0.3, "Vzz_axis": "towards a neighbouring C", "isotope": "14N", "quadrupole_coupling_size_MHz": 3.84, "highest_NQR_line_MHz": 3.17}, "S": {"Vzz_1e21_V_per_m2": 17.4, "asymmetry": 0.74, "isotope": "33S", "quadrupole_coupling_size_MHz": 29.1, "highest_NQR_line_MHz": 15.8}}}, "structure": {"cell": {"a": 6.865, "b": 7.216, "c": 9.345, "alpha": 68.33, "beta": 71.74, "gamma": 85.12}, "sites": [["C", "2i", -0.0045, 0.176, 0.309], ["C", "2i", 0.0338, 0.7102, 0.0997], ["C", "2i", 0.0366, 0.2032, 0.1468], ["C", "2i", 0.1151, 0.7331, 0.9321], ["C", "2i", 0.1506, 0.6462, 0.2082], ["C", "2i", 0.1699, 0.2451, 0.854], ["C", "2i", 0.2009, 0.7883, 0.6071], ["C", "2i", 0.2984, 0.2539, 0.6911], ["C", "2i", 0.3122, 0.6992, 0.8451], ["C", "2i", 0.3536, 0.7276, 0.6835], ["H", "2i", 0.1147, 0.1329, 0.3673], ["H", "2i", 0.2347, 0.8028, 0.482], ["H", "2i", 0.2193, 0.3324, 0.6021], ["H", "2i", 0.3306, 0.1036, 0.6891], ["H", "2i", 0.4299, 0.6488, 0.9046], ["H", "2i", 0.4453, 0.3313, 0.6568], ["H", "2i", 0.5053, 0.6976, 0.6173], ["N", "2i", 0.2482, 0.5926, 0.2964], ["S", "2i", 0.2688, 0.1737, 0.0142]], "relaxed_in": "r²SCAN+rVV10", "starting_structure": "a measured one from the Crystallography Open Database"}, "ground_state": {"method": "r²SCAN+rVV10", "program": "dft", "energy_above_hull_meV_per_atom": 214, "magnetic_order": "none"}, "notes_on_the_results": {"notes": ["By Löwdin's projections, N's p orbital along the axis of Vzz holds 1.49 electrons, and the two across it 1.12 each on average. These counts move charge from anions to cations, so they compare only between sites with like neighbours, and to about 0.03 electron. In our tests such counts followed large changes of a gradient, but not always those of about 10%.", "Where the asymmetry is near 1, Vzz's sign and axis say little."]}, "run_times": {"this_property": ["r²SCAN+rVV10 single point with electric field gradients (38 atoms, 112 k-points): 17 s on 16 vCPUs (AMD EPYC).", "r²SCAN+rVV10 single point (38 atoms, 112 k-points): 22 s on 16 vCPUs (AMD EPYC).", "Together these used 10 vCPU-minutes."]}}